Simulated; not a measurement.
{"material": "amorphous Ta₀.₉Sc₀.₁O₂.₄ on GaN", "family": "amorphous insulators on GaN and silicon carbide", "design": {"channel": "GaN", "host": "Ta", "guest": "Sc", "share": 0.1, "nitrogen": 0}, "what": "one periodic stack of amorphous Ta₀.₉Sc₀.₁O₂.₄ and GaN(0001), with two interfaces", "formula": "Ga120Sc3Ta27H18N120O81", "method": "Quenched from the melt with the learned potential PET-MAD, and partly relaxed in r²SCAN with the channel's inner planes held. The barriers use this stack's line-up, HSE06 edges for the channel, and dielectric-dependent PBE0 edges for the vibrating glass. The channel is two mirrored halves, whose backs are capped with hydrogen and face each other across a gap.", "check_against_measurements": {"summary": "Barriers for holes were compared with 18 photoemission values from three groups, mostly of simple oxides on GaN. A change of insulator within one group's values was 0.63 eV off, against 1.03 eV for predicting no change, but among the metal oxides alone it was hardly better than predicting no change. Barriers for electrons failed the same check (1.6 eV off, no better than no change), and oxynitrides, the interface's own dipole and the other properties are unchecked.", "properties": {"barrier for holes": {"bar": "missed, with an error in a change of 0.63 eV, where 0.5 was allowed and predicting no change gives 1.03", "least_change_taken_as_resolved": "0.65 eV"}}, "failed": {"barrier for electrons": "an error in a change of 1.63 eV, against a bar of 0.50 and 1.60 for predicting no change"}}, "known_limit": "Against 12 measured cases on GaN and SiC, ten of this method's conduction edges were within about 0.8 eV, as often high as low. MgO's was about 3 eV too low, and that of an oxide of Al and Ti 1.5 eV too high. So a change in the barrier for electrons between insulators was no better than predicting none.", "caveats": ["By our own rule, a cell is partly crystallised if its cations' strongest Bragg peak is over half a perfect crystal's. Glassy ones have 0.15 to 0.4 of it, and some lie between.", "The hybrid's gaps of these glasses can miss those of real films by about 2 eV either way. Silica's is 9.9 eV against a measured 8.9 (Afanas'ev and Stesmans, 2000), and MgO's barriers on GaN are 2.3 eV for holes and 0.1 for electrons, against a measured 1.2 and 2.8 (Supardan and colleagues, 2019)."], "against_photoemission": "This very pair wasn't compared. In the check's Ta₂O₅ on GaN, the insulator's conduction edge over the channel's valence edge is 0.78 eV above one group's measured value, and the barrier for holes is 0.44 eV above one group's measured value. This design may miss by another amount.", "quench_ps": 13.8, "partly_crystallised": false, "strongest_bragg_peak_of_the_cations": 0.337, "barriers_ev": {"electrons": 1.461, "holes": 0.955}, "r2scan_gap_at_one_k_point_ev": 2.321, "largest_force_left_ev_angstrom": 0.28, "structure_from_learned_potential": {"lattice_angstrom": [[9.567, 5.524, 0.0], [-9.567, 5.524, 0.0], [0.0, 0.0, 46.364]], "sites_fractional": [["Ga", 0.0026, 0.5035, 0.6049], ["Ga", 0.1658, 0.8369, 0.6036], ["Ga", 0.996, 0.9981, 0.6044], ["Ga", 0.1684, 0.3328, 0.6047], ["Ga", 0.3277, 0.6625, 0.6083], ["Ga", 0.3306, 0.1657, 0.6033], ["Ga", 0.4997, 0.5014, 0.6044], ["Ga", 0.6656, 0.8308, 0.6047], ["Ga", 0.4981, 0.9982, 0.6046], ["Ga", 0.6656, 0.333, 0.6058], ["Ga", 0.8329, 0.6663, 0.6028], ["Ga", 0.83, 0.1642, 0.6031], ["N", 0.1687, 0.6704, 0.5913], ["N", 0.3335, 0.0002, 0.59], ["N", 0.1627, 0.1637, 0.591], ["N", 0.3335, 0.5019, 0.5912], ["N", 0.4965, 0.8289, 0.5929], ["N", 0.4998, 0.3354, 0.5913], ["N", 0.6654, 0.6656, 0.5904], ["N", 0.8303, 0.9972, 0.5902], ["N", 0.6647, 0.1668, 0.5908], ["N", 0.8327, 0.4979, 0.5917], ["N", 0.9973, 0.8331, 0.5902], ["N", 0.0001, 0.3335, 0.5922], ["Ga", 0.1679, 0.6675, 0.5494], ["Ga", 0.3335, 0.9999, 0.5486], ["Ga", 0.166, 0.1661, 0.549], ["Ga", 0.3337, 0.5011, 0.5494], ["Ga", 0.4989, 0.8321, 0.55], ["Ga", 0.5004, 0.334, 0.5492], ["Ga", 0.6662, 0.6666, 0.5487], ["Ga", 0.8329, 0.9991, 0.5487], ["Ga", 0.666, 0.1667, 0.549], ["Ga", 0.8332, 0.4991, 0.5493], ["Ga", 0.9999, 0.8336, 0.5486], ["Ga", 0.0004, 0.3336, 0.5494], ["N", 0.0, 0.5, 0.5353], ["N", 0.1667, 0.8333, 0.5353], ["N", 0.0, 0.0, 0.5353], ["N", 0.1667, 0.3333, 0.5353], ["N", 0.3333, 0.6667, 0.5353], ["N", 0.3333, 0.1667, 0.5353], ["N", 0.5, 0.5, 0.5353], ["N", 0.6667, 0.8333, 0.5353], ["N", 0.5, 0.0, 0.5353], ["N", 0.6667, 0.3333, 0.5353], ["N", 0.8333, 0.6667, 0.5353], ["N", 0.8333, 0.1667, 0.5353], ["Ga", 0.0, 0.5, 0.4931], ["Ga", 0.1667, 0.8333, 0.4931], ["Ga", 0.0, 0.0, 0.4931], ["Ga", 0.1667, 0.3333, 0.4931], ["Ga", 0.3333, 0.6667, 0.4931], ["Ga", 0.3333, 0.1667, 0.4931], ["Ga", 0.5, 0.5, 0.4931], ["Ga", 0.6667, 0.8333, 0.4931], ["Ga", 0.5, 0.0, 0.4931], ["Ga", 0.6667, 0.3333, 0.4931], ["Ga", 0.8333, 0.6667, 0.4931], ["Ga", 0.8333, 0.1667, 0.4931], ["N", 0.1667, 0.6667, 0.4793], ["N", 0.3333, 1.0, 0.4793], ["N", 0.1667, 0.1667, 0.4793], ["N", 0.3333, 0.5, 0.4793], ["N", 0.5, 0.8333, 0.4793], ["N", 0.5, 0.3333, 0.4793], ["N", 0.6667, 0.6667, 0.4793], ["N", 0.8333, 1.0, 0.4793], ["N", 0.6667, 0.1667, 0.4793], ["N", 0.8333, 0.5, 0.4793], ["N", 0.0, 0.8333, 0.4793], ["N", 1.0, 0.3333, 0.4793], ["Ga", 0.1667, 0.6667, 0.4371], ["Ga", 0.3333, 1.0, 0.4371], ["Ga", 0.1667, 0.1667, 0.4371], ["Ga", 0.3333, 0.5, 0.4371], ["Ga", 0.5, 0.8333, 0.4371], ["Ga", 0.5, 0.3333, 0.4371], ["Ga", 0.6667, 0.6667, 0.4371], ["Ga", 0.8333, 1.0, 0.4371], ["Ga", 0.6667, 0.1667, 0.4371], ["Ga", 0.8333, 0.5, 0.4371], ["Ga", 0.0, 0.8333, 0.4371], ["Ga", 1.0, 0.3333, 0.4371], ["N", 0.0, 0.5, 0.4233], ["N", 0.1667, 0.8333, 0.4233], ["N", 0.0, 0.0, 0.4233], ["N", 0.1667, 0.3333, 0.4233], ["N", 0.3333, 0.6667, 0.4233], ["N", 0.3333, 0.1667, 0.4233], ["N", 0.5, 0.5, 0.4233], ["N", 0.6667, 0.8333, 0.4233], ["N", 0.5, 0.0, 0.4233], ["N", 0.6667, 0.3333, 0.4233], ["N", 0.8333, 0.6667, 0.4233], ["N", 0.8333, 0.1667, 0.4233], ["Ga", 0.0, 0.5, 0.3811], ["Ga", 0.1667, 0.8333, 0.3811], ["Ga", 0.0, 0.0, 0.3811], ["Ga", 0.1667, 0.3333, 0.3811], ["Ga", 0.3333, 0.6667, 0.3811], ["Ga", 0.3333, 0.1667, 0.3811], ["Ga", 0.5, 0.5, 0.3811], ["Ga", 0.6667, 0.8333, 0.3811], ["Ga", 0.5, 0.0, 0.3811], ["Ga", 0.6667, 0.3333, 0.3811], ["Ga", 0.8333, 0.6667, 0.3811], ["Ga", 0.8333, 0.1667, 0.3811], ["N", 0.1667, 0.6667, 0.3673], ["N", 0.3333, 1.0, 0.3673], ["N", 0.1667, 0.1667, 0.3673], ["N", 0.3333, 0.5, 0.3673], ["N", 0.5, 0.8333, 0.3673], ["N", 0.5, 0.3333, 0.3673], ["N", 0.6667, 0.6667, 0.3673], ["N", 0.8333, 1.0, 0.3673], ["N", 0.6667, 0.1667, 0.3673], ["N", 0.8333, 0.5, 0.3673], ["N", 0.0, 0.8333, 0.3673], ["N", 1.0, 0.3333, 0.3673], ["H", 0.3333, 1.0, 0.3453], ["H", 0.1667, 0.1667, 0.3453], ["H", 0.3333, 0.5, 0.3453], ["H", 0.5, 0.8333, 0.3453], ["H", 0.6667, 0.6667, 0.3453], ["H", 0.6667, 0.1667, 0.3453], ["H", 0.8333, 0.5, 0.3453], ["H", 0.0, 0.8333, 0.3453], ["H", 1.0, 0.3333, 0.3453], ["Ga", 0.9939, 0.4948, 0.9993], ["Ga", 0.1629, 0.8298, 0.0011], ["Ga", 0.9957, 0.9957, 0.001], ["Ga", 0.1681, 0.3337, 0.9985], ["Ga", 0.3305, 0.6653, 0.0005], ["Ga", 0.3253, 0.1588, 0.0002], ["Ga", 0.4981, 0.5015, 0.9998], ["Ga", 0.6643, 0.8331, 0.0011], ["Ga", 0.4948, 0.9964, 0.0008], ["Ga", 0.663, 0.3326, 0.001], ["Ga", 0.8325, 0.6655, 0.001], ["Ga", 0.8288, 0.1652, 0.9994], ["N", 0.1614, 0.6609, 0.0136], ["N", 0.3287, 0.996, 0.0149], ["N", 0.1619, 0.1662, 0.0136], ["N", 0.3305, 0.4989, 0.0139], ["N", 0.4966, 0.8313, 0.0148], ["N", 0.4928, 0.3303, 0.0126], ["N", 0.6667, 0.6662, 0.014], ["N", 0.8309, 0.0006, 0.0135], ["N", 0.6617, 0.1636, 0.0139], ["N", 0.8311, 0.4979, 0.0146], ["N", 0.9985, 0.8313, 0.015], ["N", 0.9995, 0.3312, 0.0124], ["Ga", 0.1659, 0.6656, 0.0558], ["Ga", 0.3329, 0.9995, 0.0564], ["Ga", 0.1662, 0.1672, 0.0557], ["Ga", 0.3328, 0.4997, 0.0558], ["Ga", 0.4994, 0.8331, 0.0563], ["Ga", 0.4989, 0.333, 0.0555], ["Ga", 0.6669, 0.6666, 0.056], ["Ga", 0.8331, 0.0004, 0.0558], ["Ga", 0.6661, 0.166, 0.0559], ["Ga", 0.8337, 0.5, 0.0562], ["Ga", 0.0001, 0.833, 0.0565], ["Ga", 0.0005, 0.3333, 0.0552], ["N", 0.0, 0.5, 0.0698], ["N", 0.1667, 0.8333, 0.0698], ["N", 0.0, 0.0, 0.0698], ["N", 0.1667, 0.3333, 0.0698], ["N", 0.3333, 0.6667, 0.0698], ["N", 0.3333, 0.1667, 0.0698], ["N", 0.5, 0.5, 0.0698], ["N", 0.6667, 0.8333, 0.0698], ["N", 0.5, 0.0, 0.0698], ["N", 0.6667, 0.3333, 0.0698], ["N", 0.8333, 0.6667, 0.0698], ["N", 0.8333, 0.1667, 0.0698], ["Ga", 0.0, 0.5, 0.112], ["Ga", 0.1667, 0.8333, 0.112], ["Ga", 0.0, 0.0, 0.112], ["Ga", 0.1667, 0.3333, 0.112], ["Ga", 0.3333, 0.6667, 0.112], ["Ga", 0.3333, 0.1667, 0.112], ["Ga", 0.5, 0.5, 0.112], ["Ga", 0.6667, 0.8333, 0.112], ["Ga", 0.5, 0.0, 0.112], ["Ga", 0.6667, 0.3333, 0.112], ["Ga", 0.8333, 0.6667, 0.112], ["Ga", 0.8333, 0.1667, 0.112], ["N", 0.1667, 0.6667, 0.1258], ["N", 0.3333, 1.0, 0.1258], ["N", 0.1667, 0.1667, 0.1258], ["N", 0.3333, 0.5, 0.1258], ["N", 0.5, 0.8333, 0.1258], ["N", 0.5, 0.3333, 0.1258], ["N", 0.6667, 0.6667, 0.1258], ["N", 0.8333, 1.0, 0.1258], ["N", 0.6667, 0.1667, 0.1258], ["N", 0.8333, 0.5, 0.1258], ["N", 0.0, 0.8333, 0.1258], ["N", 1.0, 0.3333, 0.1258], ["Ga", 0.1667, 0.6667, 0.1681], ["Ga", 0.3333, 1.0, 0.1681], ["Ga", 0.1667, 0.1667, 0.1681], ["Ga", 0.3333, 0.5, 0.1681], ["Ga", 0.5, 0.8333, 0.1681], ["Ga", 0.5, 0.3333, 0.1681], ["Ga", 0.6667, 0.6667, 0.1681], ["Ga", 0.8333, 1.0, 0.1681], ["Ga", 0.6667, 0.1667, 0.1681], ["Ga", 0.8333, 0.5, 0.1681], ["Ga", 0.0, 0.8333, 0.1681], ["Ga", 1.0, 0.3333, 0.1681], ["N", 0.0, 0.5, 0.1819], ["N", 0.1667, 0.8333, 0.1819], ["N", 0.0, 0.0, 0.1819], ["N", 0.1667, 0.3333, 0.1819], ["N", 0.3333, 0.6667, 0.1819], ["N", 0.3333, 0.1667, 0.1819], ["N", 0.5, 0.5, 0.1819], ["N", 0.6667, 0.8333, 0.1819], ["N", 0.5, 0.0, 0.1819], ["N", 0.6667, 0.3333, 0.1819], ["N", 0.8333, 0.6667, 0.1819], ["N", 0.8333, 0.1667, 0.1819], ["Ga", 0.0, 0.5, 0.2241], ["Ga", 0.1667, 0.8333, 0.2241], ["Ga", 0.0, 0.0, 0.2241], ["Ga", 0.1667, 0.3333, 0.2241], ["Ga", 0.3333, 0.6667, 0.2241], ["Ga", 0.3333, 0.1667, 0.2241], ["Ga", 0.5, 0.5, 0.2241], ["Ga", 0.6667, 0.8333, 0.2241], ["Ga", 0.5, 0.0, 0.2241], ["Ga", 0.6667, 0.3333, 0.2241], ["Ga", 0.8333, 0.6667, 0.2241], ["Ga", 0.8333, 0.1667, 0.2241], ["N", 0.1667, 0.6667, 0.2379], ["N", 0.3333, 1.0, 0.2379], ["N", 0.1667, 0.1667, 0.2379], ["N", 0.3333, 0.5, 0.2379], ["N", 0.5, 0.8333, 0.2379], ["N", 0.5, 0.3333, 0.2379], ["N", 0.6667, 0.6667, 0.2379], ["N", 0.8333, 1.0, 0.2379], ["N", 0.6667, 0.1667, 0.2379], ["N", 0.8333, 0.5, 0.2379], ["N", 0.0, 0.8333, 0.2379], ["N", 1.0, 0.3333, 0.2379], ["H", 0.3333, 1.0, 0.2599], ["H", 0.1667, 0.1667, 0.2599], ["H", 0.3333, 0.5, 0.2599], ["H", 0.5, 0.8333, 0.2599], ["H", 0.6667, 0.6667, 0.2599], ["H", 0.6667, 0.1667, 0.2599], ["H", 0.8333, 0.5, 0.2599], ["H", 0.0, 0.8333, 0.2599], ["H", 1.0, 0.3333, 0.2599], ["Ta", 0.7342, 0.1549, 0.8653], ["O", 0.3443, 0.1647, 0.6426], ["O", 0.4032, 0.5181, 0.9068], ["O", 0.8107, 0.1203, 0.6418], ["O", 0.9228, 0.414, 0.8543], ["Ta", 0.2151, 0.142, 0.8441], ["Ta", 0.4901, 0.2386, 0.8953], ["O", 0.9866, 0.9616, 0.9621], ["O", 0.0035, 0.6698, 0.8594], ["O", 0.5961, 0.1877, 0.9185], ["O", 0.8196, 0.1893, 0.9601], ["O", 0.3497, 0.2192, 0.8131], ["Ta", 0.5105, 0.6894, 0.9393], ["O", 0.2711, 0.1015, 0.9628], ["O", 0.9059, 0.2078, 0.7954], ["O", 0.9437, 0.4785, 0.7949], ["Ta", 0.907, 0.0364, 0.7932], ["O", 0.0302, 0.5334, 0.6436], ["O", 0.5042, 0.8296, 0.748], ["O", 0.9034, 0.1657, 0.8513], ["O", 0.1348, 0.7684, 0.7997], ["O", 0.682, 0.8216, 0.6451], ["O", 0.4568, 0.1364, 0.7002], ["O", 0.2841, 0.9641, 0.9128], ["O", 0.4263, 0.0126, 0.7851], ["Ta", 0.0392, 0.8759, 0.6713], ["O", 0.6471, 0.3139, 0.6455], ["O", 0.5856, 0.4329, 0.8875], ["O", 0.4519, 0.9687, 0.962], ["O", 0.1719, 0.4911, 0.8379], ["O", 0.316, 0.7677, 0.6962], ["Ta", 0.2378, 0.3406, 0.9203], ["Ta", 0.4744, 0.8502, 0.8485], ["Ta", 0.8169, 0.9994, 0.6676], ["O", 0.6025, 0.0289, 0.8278], ["Ta", 0.1396, 0.819, 0.8806], ["O", 0.5126, 0.6542, 0.6936], ["Ta", 0.0534, 0.3528, 0.8629], ["O", 0.2985, 0.8252, 0.8601], ["O", 0.8478, 0.4937, 0.9115], ["Sc", 0.792, 0.4912, 0.8688], ["O", 0.3656, 0.3382, 0.6915], ["Sc", 0.3101, 0.1653, 0.7224], ["O", 0.2, 0.2784, 0.8639], ["O", 0.8382, 0.8335, 0.6873], ["Sc", 0.0731, 0.5947, 0.825], ["O", 0.6398, 0.8313, 0.962], ["O", 0.0119, 0.8178, 0.9131], ["Ta", 0.8727, 0.5463, 0.7169], ["Ta", 0.6879, 0.6606, 0.669], ["Ta", 0.4877, 0.1581, 0.6614], ["O", 0.1989, 0.349, 0.9583], ["Ta", 0.129, 0.0028, 0.9366], ["O", 0.9306, 0.056, 0.7523], ["Ta", 0.5595, 0.9444, 0.7844], ["O", 0.338, 0.6802, 0.9602], ["O", 0.2, 0.2627, 0.7359], ["O", 0.1529, 0.0157, 0.6942], ["O", 0.1185, 0.9596, 0.8614], ["Ta", 0.9762, 0.6418, 0.937], ["O", 0.819, 0.6687, 0.6429], ["Ta", 0.3305, 0.8385, 0.9361], ["O", 0.4959, 0.5414, 0.9614], ["Ta", 0.5832, 0.6105, 0.8798], ["O", 0.9704, 0.9829, 0.6447], ["Ta", 0.0222, 0.2147, 0.7292], ["O", 0.508, 0.7011, 0.8569], ["O", 0.9341, 0.8696, 0.7872], ["O", 0.0355, 0.7126, 0.6882], ["O", 0.653, 0.2725, 0.8634], ["O", 0.6491, 0.9515, 0.692], ["O", 0.1988, 0.9954, 0.7535], ["O", 0.9719, 0.4851, 0.9581], ["O", 0.4419, 0.7934, 0.9138], ["O", 0.5169, 0.5319, 0.6455], ["O", 0.1497, 0.8669, 0.642], ["O", 0.7254, 0.5525, 0.696], ["O", 0.7152, 0.9161, 0.7971], ["O", 0.6073, 0.9774, 0.8784], ["O", 0.8319, 0.2359, 0.8999], ["O", 0.6821, 0.1119, 0.7653], ["O", 0.4897, 0.0064, 0.6442], ["O", 0.2126, 0.339, 0.6428], ["Ta", 0.7836, 0.3017, 0.9366], ["O", 0.9719, 0.4729, 0.6988], ["O", 0.3703, 0.2703, 0.9178], ["Ta", 0.3332, 0.4558, 0.6708], ["O", 0.068, 0.0962, 0.8173], ["O", 0.9521, 0.1404, 0.6921], ["O", 0.3741, 0.1435, 0.8644], ["O", 0.6646, 0.3019, 0.7969], ["O", 0.151, 0.6926, 0.912], ["Ta", 0.4897, 0.802, 0.7081], ["Ta", 0.0674, 0.836, 0.7714], ["O", 0.7316, 0.6334, 0.8574], ["O", 0.1998, 0.4797, 0.6933], ["O", 0.9672, 0.693, 0.7433], ["Ta", 0.4747, 0.1999, 0.7881], ["O", 0.7803, 0.4037, 0.7429], ["O", 0.4272, 0.7894, 0.8101], ["O", 0.8586, 0.6631, 0.9617], ["O", 0.1499, 0.799, 0.9606], ["O", 0.6624, 0.727, 0.9105], ["O", 0.1097, 0.1361, 0.9156], ["Ta", 0.1406, 0.6035, 0.6761], ["O", 0.1177, 0.3965, 0.9014], ["Ta", 0.8297, 0.3144, 0.7755], ["O", 0.9688, 0.3317, 0.7456], ["O", 0.3009, 0.6292, 0.6478], ["O", 0.681, 0.3459, 0.9621], ["O", 0.4568, 0.2621, 0.7536]]}, "structure_after_r2scan": {"lattice_angstrom": [[9.567, 5.524, 0.0], [-9.567, 5.524, 0.0], [0.0, 0.0, 46.364]], "sites_fractional": [["Ga", 0.0041, 0.5022, 0.6052], ["Ga", 0.1684, 0.8366, 0.6035], ["Ga", 0.9988, 0.9984, 0.6047], ["Ga", 0.1709, 0.3319, 0.6046], ["Ga", 0.3296, 0.6607, 0.6086], ["Ga", 0.333, 0.1653, 0.6036], ["Ga", 0.5032, 0.5015, 0.6043], ["Ga", 0.6691, 0.8312, 0.6057], ["Ga", 0.4999, 0.9973, 0.6049], ["Ga", 0.6677, 0.3323, 0.606], ["Ga", 0.8353, 0.666, 0.603], ["Ga", 0.8325, 0.1637, 0.6036], ["N", 0.1707, 0.6691, 0.5917], ["N", 0.336, 0.0, 0.5901], ["N", 0.1653, 0.1632, 0.5909], ["N", 0.336, 0.5014, 0.5913], ["N", 0.4987, 0.8279, 0.5934], ["N", 0.5022, 0.3351, 0.5913], ["N", 0.6684, 0.6664, 0.5905], ["N", 0.8328, 0.9969, 0.5905], ["N", 0.6671, 0.1659, 0.5911], ["N", 0.8349, 0.4975, 0.5918], ["N", 0.9996, 0.8333, 0.5904], ["N", 0.0026, 0.3331, 0.5923], ["Ga", 0.1682, 0.6673, 0.5495], ["Ga", 0.334, 0.0, 0.5487], ["Ga", 0.1663, 0.166, 0.549], ["Ga", 0.334, 0.5011, 0.5494], ["Ga", 0.4993, 0.8319, 0.5503], ["Ga", 0.5007, 0.334, 0.5492], ["Ga", 0.6666, 0.6669, 0.5488], ["Ga", 0.8331, 0.999, 0.5489], ["Ga", 0.6663, 0.1666, 0.5492], ["Ga", 0.8333, 0.4991, 0.5493], ["Ga", 0.0, 0.8338, 0.5487], ["Ga", 0.0006, 0.3334, 0.5495], ["N", 0.0, 0.5, 0.5353], ["N", 0.1667, 0.8333, 0.5353], ["N", 0.0, 0.0, 0.5353], ["N", 0.1667, 0.3333, 0.5353], ["N", 0.3333, 0.6667, 0.5353], ["N", 0.3333, 0.1667, 0.5353], ["N", 0.5, 0.5, 0.5353], ["N", 0.6667, 0.8333, 0.5353], ["N", 0.5, 0.0, 0.5353], ["N", 0.6667, 0.3333, 0.5353], ["N", 0.8333, 0.6667, 0.5353], ["N", 0.8333, 0.1667, 0.5353], ["Ga", 0.0, 0.5, 0.4931], ["Ga", 0.1667, 0.8333, 0.4931], ["Ga", 0.0, 0.0, 0.4931], ["Ga", 0.1667, 0.3333, 0.4931], ["Ga", 0.3333, 0.6667, 0.4931], ["Ga", 0.3333, 0.1667, 0.4931], ["Ga", 0.5, 0.5, 0.4931], ["Ga", 0.6667, 0.8333, 0.4931], ["Ga", 0.5, 0.0, 0.4931], ["Ga", 0.6667, 0.3333, 0.4931], ["Ga", 0.8333, 0.6667, 0.4931], ["Ga", 0.8333, 0.1667, 0.4931], ["N", 0.1667, 0.6667, 0.4793], ["N", 0.3333, 1.0, 0.4793], ["N", 0.1667, 0.1667, 0.4793], ["N", 0.3333, 0.5, 0.4793], ["N", 0.5, 0.8333, 0.4793], ["N", 0.5, 0.3333, 0.4793], ["N", 0.6667, 0.6667, 0.4793], ["N", 0.8333, 1.0, 0.4793], ["N", 0.6667, 0.1667, 0.4793], ["N", 0.8333, 0.5, 0.4793], ["N", 0.0, 0.8333, 0.4793], ["N", 1.0, 0.3333, 0.4793], ["Ga", 0.1667, 0.6667, 0.4371], ["Ga", 0.3333, 1.0, 0.4371], ["Ga", 0.1667, 0.1667, 0.4371], ["Ga", 0.3333, 0.5, 0.4371], ["Ga", 0.5, 0.8333, 0.4371], ["Ga", 0.5, 0.3333, 0.4371], ["Ga", 0.6667, 0.6667, 0.4371], ["Ga", 0.8333, 1.0, 0.4371], ["Ga", 0.6667, 0.1667, 0.4371], ["Ga", 0.8333, 0.5, 0.4371], ["Ga", 0.0, 0.8333, 0.4371], ["Ga", 1.0, 0.3333, 0.4371], ["N", 0.0, 0.5, 0.4233], ["N", 0.1667, 0.8333, 0.4233], ["N", 0.0, 0.0, 0.4233], ["N", 0.1667, 0.3333, 0.4233], ["N", 0.3333, 0.6667, 0.4233], ["N", 0.3333, 0.1667, 0.4233], ["N", 0.5, 0.5, 0.4233], ["N", 0.6667, 0.8333, 0.4233], ["N", 0.5, 0.0, 0.4233], ["N", 0.6667, 0.3333, 0.4233], ["N", 0.8333, 0.6667, 0.4233], ["N", 0.8333, 0.1667, 0.4233], ["Ga", 0.0, 0.5, 0.3811], ["Ga", 0.1667, 0.8333, 0.3811], ["Ga", 0.0, 0.0, 0.3811], ["Ga", 0.1667, 0.3333, 0.3811], ["Ga", 0.3333, 0.6667, 0.3811], ["Ga", 0.3333, 0.1667, 0.3811], ["Ga", 0.5, 0.5, 0.3811], ["Ga", 0.6667, 0.8333, 0.3811], ["Ga", 0.5, 0.0, 0.3811], ["Ga", 0.6667, 0.3333, 0.3811], ["Ga", 0.8333, 0.6667, 0.3811], ["Ga", 0.8333, 0.1667, 0.3811], ["N", 0.1667, 0.6667, 0.3673], ["N", 0.3333, 1.0, 0.3673], ["N", 0.1667, 0.1667, 0.3673], ["N", 0.3333, 0.5, 0.3673], ["N", 0.5, 0.8333, 0.3673], ["N", 0.5, 0.3333, 0.3673], ["N", 0.6667, 0.6667, 0.3673], ["N", 0.8333, 1.0, 0.3673], ["N", 0.6667, 0.1667, 0.3673], ["N", 0.8333, 0.5, 0.3673], ["N", 0.0, 0.8333, 0.3673], ["N", 1.0, 0.3333, 0.3673], ["H", 0.3333, 1.0, 0.3453], ["H", 0.1667, 0.1667, 0.3453], ["H", 0.3333, 0.5, 0.3453], ["H", 0.5, 0.8333, 0.3453], ["H", 0.6667, 0.6667, 0.3453], ["H", 0.6667, 0.1667, 0.3453], ["H", 0.8333, 0.5, 0.3453], ["H", 0.0, 0.8333, 0.3453], ["H", 1.0, 0.3333, 0.3453], ["Ga", 0.9982, 0.4996, 0.9994], ["Ga", 0.1662, 0.8338, 0.0011], ["Ga", 0.0004, 0.0005, 0.9999], ["Ga", 0.1706, 0.3359, 0.9991], ["Ga", 0.3353, 0.6697, 0.9993], ["Ga", 0.3298, 0.1634, 0.0006], ["Ga", 0.497, 0.5041, 0.9975], ["Ga", 0.6676, 0.8356, 0.0022], ["Ga", 0.4983, 0.001, 0.0017], ["Ga", 0.6652, 0.3365, 0.0016], ["Ga", 0.8356, 0.6682, 0.0004], ["Ga", 0.8311, 0.1693, 0.0012], ["N", 0.1662, 0.6652, 0.0132], ["N", 0.331, 0.9991, 0.0151], ["N", 0.1653, 0.1683, 0.0139], ["N", 0.3341, 0.5041, 0.0136], ["N", 0.4998, 0.8346, 0.0148], ["N", 0.4955, 0.3361, 0.0125], ["N", 0.6668, 0.6651, 0.0132], ["N", 0.8354, 0.0038, 0.0136], ["N", 0.6635, 0.168, 0.0148], ["N", 0.8352, 0.5021, 0.0147], ["N", 0.0007, 0.8351, 0.0145], ["N", 0.0031, 0.3358, 0.013], ["Ga", 0.1668, 0.6661, 0.0555], ["Ga", 0.3329, 0.9999, 0.0565], ["Ga", 0.1663, 0.167, 0.0557], ["Ga", 0.3337, 0.5008, 0.0555], ["Ga", 0.4993, 0.8331, 0.0563], ["Ga", 0.4989, 0.3342, 0.0553], ["Ga", 0.6663, 0.6653, 0.0556], ["Ga", 0.8342, 0.0008, 0.056], ["Ga", 0.6659, 0.1667, 0.0564], ["Ga", 0.8343, 0.5007, 0.0562], ["Ga", 0.0002, 0.8336, 0.0561], ["Ga", 0.0013, 0.3344, 0.0555], ["N", 0.0, 0.5, 0.0698], ["N", 0.1667, 0.8333, 0.0698], ["N", 0.0, 0.0, 0.0698], ["N", 0.1667, 0.3333, 0.0698], ["N", 0.3333, 0.6667, 0.0698], ["N", 0.3333, 0.1667, 0.0698], ["N", 0.5, 0.5, 0.0698], ["N", 0.6667, 0.8333, 0.0698], ["N", 0.5, 0.0, 0.0698], ["N", 0.6667, 0.3333, 0.0698], ["N", 0.8333, 0.6667, 0.0698], ["N", 0.8333, 0.1667, 0.0698], ["Ga", 0.0, 0.5, 0.112], ["Ga", 0.1667, 0.8333, 0.112], ["Ga", 0.0, 0.0, 0.112], ["Ga", 0.1667, 0.3333, 0.112], ["Ga", 0.3333, 0.6667, 0.112], ["Ga", 0.3333, 0.1667, 0.112], ["Ga", 0.5, 0.5, 0.112], ["Ga", 0.6667, 0.8333, 0.112], ["Ga", 0.5, 0.0, 0.112], ["Ga", 0.6667, 0.3333, 0.112], ["Ga", 0.8333, 0.6667, 0.112], ["Ga", 0.8333, 0.1667, 0.112], ["N", 0.1667, 0.6667, 0.1258], ["N", 0.3333, 1.0, 0.1258], ["N", 0.1667, 0.1667, 0.1258], ["N", 0.3333, 0.5, 0.1258], ["N", 0.5, 0.8333, 0.1258], ["N", 0.5, 0.3333, 0.1258], ["N", 0.6667, 0.6667, 0.1258], ["N", 0.8333, 1.0, 0.1258], ["N", 0.6667, 0.1667, 0.1258], ["N", 0.8333, 0.5, 0.1258], ["N", 0.0, 0.8333, 0.1258], ["N", 1.0, 0.3333, 0.1258], ["Ga", 0.1667, 0.6667, 0.1681], ["Ga", 0.3333, 1.0, 0.1681], ["Ga", 0.1667, 0.1667, 0.1681], ["Ga", 0.3333, 0.5, 0.1681], ["Ga", 0.5, 0.8333, 0.1681], ["Ga", 0.5, 0.3333, 0.1681], ["Ga", 0.6667, 0.6667, 0.1681], ["Ga", 0.8333, 1.0, 0.1681], ["Ga", 0.6667, 0.1667, 0.1681], ["Ga", 0.8333, 0.5, 0.1681], ["Ga", 0.0, 0.8333, 0.1681], ["Ga", 1.0, 0.3333, 0.1681], ["N", 0.0, 0.5, 0.1819], ["N", 0.1667, 0.8333, 0.1819], ["N", 0.0, 0.0, 0.1819], ["N", 0.1667, 0.3333, 0.1819], ["N", 0.3333, 0.6667, 0.1819], ["N", 0.3333, 0.1667, 0.1819], ["N", 0.5, 0.5, 0.1819], ["N", 0.6667, 0.8333, 0.1819], ["N", 0.5, 0.0, 0.1819], ["N", 0.6667, 0.3333, 0.1819], ["N", 0.8333, 0.6667, 0.1819], ["N", 0.8333, 0.1667, 0.1819], ["Ga", 0.0, 0.5, 0.2241], ["Ga", 0.1667, 0.8333, 0.2241], ["Ga", 0.0, 0.0, 0.2241], ["Ga", 0.1667, 0.3333, 0.2241], ["Ga", 0.3333, 0.6667, 0.2241], ["Ga", 0.3333, 0.1667, 0.2241], ["Ga", 0.5, 0.5, 0.2241], ["Ga", 0.6667, 0.8333, 0.2241], ["Ga", 0.5, 0.0, 0.2241], ["Ga", 0.6667, 0.3333, 0.2241], ["Ga", 0.8333, 0.6667, 0.2241], ["Ga", 0.8333, 0.1667, 0.2241], ["N", 0.1667, 0.6667, 0.2379], ["N", 0.3333, 1.0, 0.2379], ["N", 0.1667, 0.1667, 0.2379], ["N", 0.3333, 0.5, 0.2379], ["N", 0.5, 0.8333, 0.2379], ["N", 0.5, 0.3333, 0.2379], ["N", 0.6667, 0.6667, 0.2379], ["N", 0.8333, 1.0, 0.2379], ["N", 0.6667, 0.1667, 0.2379], ["N", 0.8333, 0.5, 0.2379], ["N", 0.0, 0.8333, 0.2379], ["N", 1.0, 0.3333, 0.2379], ["H", 0.3333, 1.0, 0.2599], ["H", 0.1667, 0.1667, 0.2599], ["H", 0.3333, 0.5, 0.2599], ["H", 0.5, 0.8333, 0.2599], ["H", 0.6667, 0.6667, 0.2599], ["H", 0.6667, 0.1667, 0.2599], ["H", 0.8333, 0.5, 0.2599], ["H", 0.0, 0.8333, 0.2599], ["H", 1.0, 0.3333, 0.2599], ["Ta", 0.8153, 0.2123, 0.8713], ["O", 0.3475, 0.163, 0.6427], ["O", 0.452, 0.5577, 0.9046], ["O", 0.8231, 0.1261, 0.6424], ["O", 0.9664, 0.4167, 0.8612], ["Ta", 0.2421, 0.1444, 0.8379], ["Ta", 0.5383, 0.2803, 0.8902], ["O", 0.0146, 0.9899, 0.9606], ["O", 0.0477, 0.6837, 0.8578], ["O", 0.6279, 0.216, 0.9159], ["O", 0.8173, 0.201, 0.9631], ["O", 0.3731, 0.1704, 0.8094], ["Ta", 0.5342, 0.7094, 0.9359], ["O", 0.2991, 0.1212, 0.9622], ["O", 0.9108, 0.2211, 0.7998], ["O", 0.9665, 0.5011, 0.8012], ["Ta", 0.9266, 0.0604, 0.7888], ["O", 0.0314, 0.5265, 0.6441], ["O", 0.5201, 0.8232, 0.7442], ["O", 0.9676, 0.1947, 0.8571], ["O", 0.1558, 0.807, 0.7991], ["O", 0.693, 0.8244, 0.6457], ["O", 0.4634, 0.1384, 0.7], ["O", 0.3026, 0.9751, 0.9131], ["O", 0.4223, 0.9897, 0.7706], ["Ta", 0.0477, 0.8778, 0.6711], ["O", 0.6518, 0.3152, 0.6457], ["O", 0.6119, 0.4667, 0.8762], ["O", 0.4648, 0.9805, 0.9629], ["O", 0.2232, 0.5399, 0.8389], ["O", 0.3139, 0.7575, 0.6959], ["Ta", 0.3085, 0.3799, 0.9261], ["Ta", 0.5085, 0.8859, 0.8452], ["Ta", 0.8336, 0.0112, 0.6693], ["O", 0.5679, 0.0396, 0.8188], ["Ta", 0.1714, 0.8391, 0.8802], ["O", 0.5178, 0.6522, 0.6923], ["Ta", 0.1293, 0.3852, 0.8624], ["O", 0.3357, 0.8539, 0.8609], ["O", 0.8638, 0.5143, 0.9108], ["Sc", 0.839, 0.5218, 0.8662], ["O", 0.378, 0.342, 0.6907], ["Sc", 0.3237, 0.177, 0.7232], ["O", 0.2511, 0.3066, 0.8521], ["O", 0.8497, 0.8387, 0.6874], ["Sc", 0.1311, 0.6406, 0.8219], ["O", 0.6562, 0.827, 0.9632], ["O", 0.0357, 0.8351, 0.9119], ["Ta", 0.8842, 0.5548, 0.7178], ["Ta", 0.6968, 0.6652, 0.669], ["Ta", 0.4922, 0.1585, 0.6613], ["O", 0.2066, 0.3475, 0.9601], ["Ta", 0.1591, 0.0257, 0.9356], ["O", 0.9583, 0.1127, 0.7506], ["Ta", 0.5574, 0.9373, 0.7808], ["O", 0.3538, 0.6931, 0.9589], ["O", 0.2206, 0.2882, 0.7354], ["O", 0.1648, 0.0156, 0.6936], ["O", 0.1463, 0.9724, 0.8593], ["Ta", 0.9929, 0.6634, 0.9359], ["O", 0.8262, 0.6681, 0.643], ["Ta", 0.3484, 0.8509, 0.9364], ["O", 0.478, 0.5308, 0.9575], ["Ta", 0.6382, 0.6581, 0.877], ["O", 0.9827, 0.9891, 0.6453], ["Ta", 0.0607, 0.2807, 0.726], ["O", 0.5665, 0.7494, 0.854], ["O", 0.9348, 0.8824, 0.7826], ["O", 0.0393, 0.7069, 0.6876], ["O", 0.7068, 0.308, 0.8638], ["O", 0.6586, 0.9561, 0.6906], ["O", 0.1986, 0.0176, 0.7515], ["O", 0.98, 0.4986, 0.9582], ["O", 0.4776, 0.8265, 0.9141], ["O", 0.5247, 0.5329, 0.6451], ["O", 0.1561, 0.8634, 0.642], ["O", 0.7352, 0.5614, 0.6972], ["O", 0.7319, 0.9428, 0.7923], ["O", 0.6623, 0.0236, 0.8679], ["O", 0.8735, 0.2488, 0.9083], ["O", 0.6789, 0.1425, 0.7683], ["O", 0.4934, 0.0051, 0.6446], ["O", 0.2193, 0.3353, 0.6425], ["Ta", 0.7986, 0.3229, 0.9393], ["O", 0.9816, 0.4698, 0.7012], ["O", 0.4415, 0.3197, 0.9189], ["Ta", 0.3414, 0.4553, 0.6697], ["O", 0.0907, 0.1065, 0.8126], ["O", 0.9575, 0.1523, 0.6941], ["O", 0.3988, 0.168, 0.8657], ["O", 0.6883, 0.3322, 0.7988], ["O", 0.1715, 0.7059, 0.9124], ["Ta", 0.4962, 0.8027, 0.7051], ["Ta", 0.0772, 0.8569, 0.7696], ["O", 0.8054, 0.6932, 0.8616], ["O", 0.1955, 0.4603, 0.6941], ["O", 0.986, 0.7054, 0.7429], ["Ta", 0.5159, 0.184, 0.7832], ["O", 0.8033, 0.4214, 0.7454], ["O", 0.4434, 0.7905, 0.8075], ["O", 0.8734, 0.6779, 0.9614], ["O", 0.165, 0.8123, 0.9608], ["O", 0.6973, 0.7607, 0.9109], ["O", 0.179, 0.1763, 0.9147], ["Ta", 0.1403, 0.5977, 0.6766], ["O", 0.1878, 0.4153, 0.9009], ["Ta", 0.8504, 0.3383, 0.7805], ["O", 0.0087, 0.3715, 0.7523], ["O", 0.3037, 0.6211, 0.6485], ["O", 0.685, 0.3603, 0.9629], ["O", 0.4786, 0.263, 0.7532]]}, "definitions": "The barrier for holes is the channel's valence edge less the insulator's, and that for electrons is the insulator's conduction edge less the channel's. By our own rule, the glass's valence edge passes over one filled level for every 20 anions, which in oxides usually puts it 0.2 to 0.7 eV under the highest, and with nitrogen can put it further. Its conduction edge passes over up to as many empty levels that are spread over fewer than ten atoms.", "run_times": ["r²SCAN and HSE06 on the channel's crystal (4 atoms): 11 s on 16 vCPUs (Intel Xeon).", "melt, quench and vibrations of the glass with PET-MAD, 6 runs (102 atoms): 1,667 to 2,326 s each on 4 vCPUs (AMD EPYC).", "r²SCAN relaxation of the glass in the DFT code, 6 runs (102 atoms): 134 to 610 s each on 16 vCPUs (AMD EPYC, Intel Xeon).", "levels of the glass in the DFT code, once with HSE06 and twice with dielectric-dependent PBE0, 6 runs (102 atoms): 219 to 523 s each on 16 vCPUs (AMD EPYC, Intel Xeon).", "melt and quench of the insulator on the channel with PET-MAD, 10 runs (279 atoms): 696 to 2,383 s each on 16 vCPUs (AMD EPYC, Intel Xeon).", "r²SCAN relaxation of the stack in the DFT code, 10 runs (369 atoms): 390 to 768 s each on 16 vCPUs (AMD EPYC, Intel Xeon)."]}